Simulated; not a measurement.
{"series": "the Al 2p line of Al that is bonded to four O and one N at an interface, from that of the amorphous Al₂O₃ there, by the stack", "what_changes": "the stack, and the atom's own place and strain", "about": "These values are gathered from the members' own records, and the series may have further members that aren't given here. A pair of members is compared in the methods that have both. The methods disagree on it if two put it in opposite orders, each by more than any stated margin, and it's otherwise too close to tell if one is within that margin. Signs are counted likewise. A percentage is null where the mean size is within the margin. Agreement between methods doesn't show that they're right.", "quantities": [{"quantity": "its shift, in eV", "methods_and_checks": [{"for": ["Al133 in a stack of amorphous Al₂O₃ between TaN(001) electrodes, 2.4 Å into the amorphous Al₂O₃ from the electrode's outer plane at interface 2", "Al171 in a stack of amorphous Al₂O₃ between TiN(001) electrodes, 2.1 Å into the amorphous Al₂O₃ from the electrode's outer plane at interface 1", "Al189 in a stack of amorphous Al₂O₃ between TiN(001) electrodes, 2.0 Å into the amorphous Al₂O₃ from the electrode's outer plane at interface 1"], "about": "XPS binding energies by ΔSCF in VASP 6.6.1, with plane waves to 420 eV and PAW potentials, in the meta-GGA r²SCAN, the meta-GGA LAK and the GGA PBEsol, each self-consistent. A binding energy is the total energy with one core electron taken from one atom, less the ground state's, with the atoms held. The valence electrons relax about the hole. The hole is spherical and has no spin, and the other core electrons are frozen, so there are no multiplets, spin–orbit splittings, satellites or widths. The structures were relaxed beforehand in our DFT code's r²SCAN. The runs have the one k-point (¼, ¼, 0), 0.2 eV of Gaussian smearing and no spin. The electron goes to the Fermi level, so the cell stays neutral. The hole's periodic images are removed by this study's own model of a Gaussian charge between grounded plates, with the oxide's calculated optical permittivity. The metal's electrons screen the hole, partly on its own atom, whose gain is counted in the bands within about 1 eV of the Fermi level. Holes are made only in the metal and within about 5.5 Å of it, since in so small a cell a further one and its images can pull the oxide's conduction band down to the Fermi level. Each binding energy is calculated as a difference from the same line in a gas, and put on an absolute scale by the measured Al 2p at 79.33 eV in Al(C₅H₇O₂)₃ (as given in Schaaf, Lawrence Berkeley Laboratory preprint LBL-4176, 1975, on an old scale that is probably about 0.2 eV low). A shift uses no measured value. Against measurements, this study's HSE06 values (r²SCAN's at metals) were off on average by 0.32 eV (28.4%) in 55 shifts of atoms at interfaces or defects (with the right sign in 50 of the 51 of 0.3 eV or more), 0.33 eV (12.1%) in 16 shifts between layers (with the right sign in 16 of the 16 of 0.3 eV or more) and 0.42 eV (42% of a typical shift of 1 eV) in 38 lines counted from another element's or from a metal's Fermi level. Our marks are 25% with nine right signs in ten for each of the first two groups, and 0.5 eV for the third. By those, the first misses. Without GeO₂'s values, whose miss led us to change Ge's PAW file, the first group was 0.29 eV (26.6%) off, and the first misses. 49 more measured values have no calculated one. A measured peak's assignment to a bonding is itself often inferred, and some were measured on another shell, as Ga's and Ge's 3d. As a test of the frozen core, HSE06's shifts between gas molecules were set against all-electron ΔSCF in PySCF: Al 2p was, on average over 2 shifts, 0.15 eV (12%) off. Each value is one atom's, in one small model, and atoms of one bonding differ by a few tenths of an eV in a glass. The core is frozen but for the hole."}, {"for": ["Al183 in a stack of Al₂O₃ on GaN(0001), 1.0 Å into the amorphous Al₂O₃ from interface 2"], "about": "XPS binding energies by ΔSCF in VASP 6.6.1, with plane waves to 420 eV and PAW potentials, in the screened hybrid HSE06, the meta-GGA r²SCAN and the GGA PBEsol, each self-consistent. A binding energy is the total energy with one core electron taken from one atom, less the ground state's, with the atoms held. The valence electrons relax about the hole. The hole is spherical and has no spin, and the other core electrons are frozen, so there are no multiplets, spin–orbit splittings, satellites or widths. The structures were relaxed beforehand in our DFT code's HSE06. The runs have the one k-point (¼, ¼, ¼). The electron leaves the cell, and the hole's periodic images are removed by this study's own solution of Komsa and Pasquarello's model, with the layers' calculated optical permittivities. That leaves a lone hole at its nearest interface, with the thick layer on each side going on for ever, and with any layer of under 8.5 Å between them as it is. No layer has free carriers. Each binding energy is calculated as a difference from the same line in a gas, and put on an absolute scale by the measured Al 2p at 79.33 eV in Al(C₅H₇O₂)₃ (as given in Schaaf, Lawrence Berkeley Laboratory preprint LBL-4176, 1975, on an old scale that is probably about 0.2 eV low). A shift uses no measured value. The valence edge of GaN is its bulk's, at the layer's middle in the clean stack, in each functional's own bands, and a crystal's includes spin–orbit coupling. Its distance from this cell's last filled level is our DFT code's, with r²SCAN's for PBEsol. A measurement from the Fermi level is higher by that level's height over the edge. Against measurements, this study's HSE06 values (r²SCAN's at metals) were off on average by 0.32 eV (28.4%) in 55 shifts of atoms at interfaces or defects (with the right sign in 50 of the 51 of 0.3 eV or more), 0.33 eV (12.1%) in 16 shifts between layers (with the right sign in 16 of the 16 of 0.3 eV or more) and 0.42 eV (42% of a typical shift of 1 eV) in 38 lines counted from another element's or from a metal's Fermi level. Our marks are 25% with nine right signs in ten for each of the first two groups, and 0.5 eV for the third. By those, the first misses. Without GeO₂'s values, whose miss led us to change Ge's PAW file, the first group was 0.29 eV (26.6%) off, and the first misses. 49 more measured values have no calculated one. A measured peak's assignment to a bonding is itself often inferred, and some were measured on another shell, as Ga's and Ge's 3d. As a test of the frozen core, HSE06's shifts between gas molecules were set against all-electron ΔSCF in PySCF: Al 2p was, on average over 2 shifts, 0.15 eV (12%) off. Each value is one atom's, in one small model, and atoms of one bonding differ by a few tenths of an eV in a glass. The core is frozen but for the hole."}], "members": [{"member": "Al133 in a stack of amorphous Al₂O₃ between TaN(001) electrodes, 2.4 Å into the amorphous Al₂O₃ from the electrode's outer plane at interface 2", "note": "At a gate the oxide's mean line has the screening of up to three holes, which the metal screens unevenly, so it's uncertain by a few tenths of an eV."}, {"member": "Al171 in a stack of amorphous Al₂O₃ between TiN(001) electrodes, 2.1 Å into the amorphous Al₂O₃ from the electrode's outer plane at interface 1", "note": "In r²SCAN this glass's bands lie about 0.6 eV lower in its middle than near its faces, which a charged defect feels. At a gate the oxide's mean line has the screening of up to three holes, which the metal screens unevenly, so it's uncertain by a few tenths of an eV.", "LAK": -0.21, "PBEsol": -0.2}, {"member": "Al183 in a stack of Al₂O₃ on GaN(0001), 1.0 Å into the amorphous Al₂O₃ from interface 2", "note": "The disorder of so small a cell leaves a built-in field of about 0.9 V/nm in the film, in HSE06, which shifts its levels with depth. The Al₂O₃ has partly ordered, following the crystal, with its O in five planes, so it is no true glass, though its band edges are taken as the glass's.", "HSE06": 0.01, "r²SCAN": 0.01, "PBEsol": 0.0}, {"member": "Al189 in a stack of amorphous Al₂O₃ between TiN(001) electrodes, 2.0 Å into the amorphous Al₂O₃ from the electrode's outer plane at interface 1", "note": "In r²SCAN this glass's bands lie about 0.6 eV lower in its middle than near its faces, which a charged defect feels. At a gate the oxide's mean line has the screening of up to three holes, which the metal screens unevenly, so it's uncertain by a few tenths of an eV.", "r²SCAN": -0.76, "LAK": -0.74, "PBEsol": -0.7}]}]}